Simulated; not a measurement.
{"formula": "TaMoGa", "space_group": "I4mm", "property": "relaxed structure and formation energy", "method": {"name": "r²SCAN", "program": "dft", "known_error": "On alloys and other crystals with few anions or none in our tests, it missed measured formation enthalpies by 0.05 eV per atom and volumes by 1.5% on average. Its competing phases and elements may have used any of our builds. Put on one zero, their energies agreed within 0.13 meV per atom in nine of ten, but about one magnetic run in fifty ended in another state."}, "notes": ["A learned potential took the relaxation's first steps, and DFT finished it. No distortion of lower symmetry was looked for, except any that an order of spins or orbitals brings, so the crystal may be unstable against one.", "The values with spin–orbit coupling rest on a further run, with no atom moved. All the others leave it out.", "The hull is built from a list of measured and predicted phases of these elements, in the same method. Most of those were relaxed by a learned potential and then loosely by DFT, which in a few left the potential's cell as it was.", "In our tests the cohesive energies of 22 transition metals missed by 0.4 eV per atom on average, and a compound carries its elements' errors in proportion.", "The states at the Fermi level are averaged over about 0.1 eV.", "The formation energy is relative to bcc Ta, bcc Mo and α-Ga.", "Our list of phases has no other structure of this formula, so none was compared."], "structure": {"cell": {"a": 3.362, "c": 8.577}, "sites": [["Ta", "2a", 0, 0, 0], ["Mo", "2a", 0, 0, 0.3392], ["Ga", "2a", 0, 0, 0.6738]], "relaxed_in": "r²SCAN", "before_relaxation": {"source": "a calculated one from the Alexandria database", "space_group": "I4mm", "cell": {"a": 3.381, "c": 8.645}, "sites": [["Ta", "2a", 0, 0, 0], ["Mo", "2a", 0, 0, 0.3407], ["Ga", "2a", 0, 0, 0.6744]]}}, "values": {"formation_energy_eV_per_atom": -0.21, "energy_above_hull_meV_per_atom": 76, "cohesive_energy_eV_per_atom": 5.69, "band_gap_eV": 0.0, "states_at_fermi_level_per_eV_per_atom": 0.32, "unenhanced_sommerfeld_coefficient_mJ_per_K2_per_mol_of_atoms": 0.74, "density_g_per_cm3": 11.87, "volume_Å3_per_atom": 16.16, "magnetic_order": "none", "formation_energy_with_spin_orbit_eV_per_atom": -0.214, "band_gap_with_spin_orbit_eV": 0.0, "states_at_fermi_level_with_spin_orbit_per_eV_per_atom": 0.3, "dimensions_of_bonding": 3, "is_polar": true, "nearest_neighbours_Å": {"Ta–Mo": 2.75, "Mo–Ga": 2.77}, "neighbours": {"Ta": "5 Mo (4 at 2.75 and 1 at 2.91 Å), 5 Ga (1 at 2.80 and 4 at 2.81 Å) and 4 Ta at 3.36 Å", "Mo": "5 Ta (4 at 2.75 and 1 at 2.91 Å), 5 Ga (4 at 2.77 and 1 at 2.87 Å) and 4 Mo at 3.36 Å", "Ga": "5 Mo (4 at 2.77 and 1 at 2.87 Å) and 5 Ta (1 at 2.80 and 4 at 2.81 Å)"}, "shortest_distances_of_other_pairs_Å": {"Ga–Ga": 3.36}, "lowest_mixture_of_other_formulas": [{"formula": "Ta3Ga2", "space_group": "P4/mbm", "share_of_atoms": 0.556, "formation_energy_eV_per_atom": -0.364, "structure_is_from": "the Materials Project"}, {"formula": "Mo3Ga", "space_group": "Pm-3n", "share_of_atoms": 0.444, "formation_energy_eV_per_atom": -0.187, "structure_is_from": "the Materials Project"}], "energy_above_that_mixture_meV_per_atom": 76}, "notes_on_the_results": {"notes": ["No lower state came from starting with parallel spins."]}, "run_times": {"relaxation_and_ground_state": ["The learned potential PET-MAD, first guess at the structure, which DFT may not use (3 atoms): 25 s on 4 vCPUs (Intel Xeon).", "r²SCAN single point, 4 runs (3 atoms): from 6 s (200 k-points, spin-polarised) to 9 s (800 k-points, spin-polarised, light settings) on 4 vCPUs (AMD EPYC), summing to 29 s.", "r²SCAN relaxation (3 atoms, 864 k-points, 6 steps): 11 s on 4 vCPUs (AMD EPYC).", "r²SCAN relaxation (3 atoms, 4,608 k-points, 6 steps): 13 s on 16 vCPUs (AMD EPYC).", "r²SCAN single point with band energies (3 atoms, 864 k-points, bands at 348 k-points): 12 s on 4 vCPUs (AMD EPYC).", "r²SCAN single point with density of states (3 atoms, 3,087 k-points): 17 s on 4 vCPUs (AMD EPYC).", "r²SCAN+SOC single point with density of states (3 atoms, 3,087 k-points): 14 s on 16 vCPUs (AMD EPYC).", "Together these used 13 vCPU-minutes."]}}